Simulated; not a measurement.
{"fragment": "CH3NCH2", "formula": "C2H5N", "covered_by": "Si*, 18 in the cell, or 11.8 a nm²", "face": "TaSi₂(10-12)", "about": "Part of a network of reactions for the thermal atomic layer deposition of TaSi2 on itself. The slab was cut from the crystal at rev-vdW-DF2's lattice (a = 4.800, c = 6.586 Å), and is 7.6 Å thick, with its lowest 52% of atoms held and Si outermost. In rev-vdW-DF2 it had the lowest surface energy of 24 endings of 6 low-index faces that aren't polar, each in its smallest cell, at chemical potentials midway between those of the film's equilibria with its two neighbouring solids. In rev-vdW-DF2's tests of this slab with Cl, CO and an adatom, a finer k-mesh than the energies' moved an energy of adsorption by up to 0.009 eV (0.6%), a wider cell (where the site was the same) by 0.01 eV (0.7%), and more held layers by 0.06 eV (3.8%), where the percentages are of those energies' mean size.", "method": "Plane-wave PAW DFT in our DFT code. rev-vdW-DF2 made the structures and vibrations, from starts that learned potentials proposed, and r²SCAN+rVV10, optB88-vdW and RPBE are single points on those structures. optB88-vdW is close kin to rev-vdW-DF2, so their agreement shows little. RPBE has no dispersion, so it binds large fragments too weakly, to the slab and to each other. A star marks what is adsorbed. Energies are electronic, with no zero-point energy unless they say so. PET-MAD ran with D3 dispersion. The slab is Ta27Si60, with its lowest 45 atoms held, in a cell of 1.53 nm² by 25 Å, with a dipole correction. Its k-mesh is 2×2 shifted for structures and 3×3 shifted for energies, which are extrapolated from a Gaussian smearing of 0.2 eV. Each energy had a search for lower electronic states. rev-vdW-DF2's also tested for a magnet, and the other methods have spin only where it found one. In a bond or a structure the slab's atoms are marked (s) and the layer's (l), and z is from the slab's highest atom under the layer alone. Atoms count as bonded within 1.22 times the sum of their covalent radii plus 0.1 Å, and hollows of different stacking aren't told apart. Wavenumbers are with the slab held still, so by the reduced mass the stretch of a bond to one of its atoms is too low, by up to about half where that atom is much the lighter. The layer is held still too, so the stretch of a heavy atom's bond to one of its light atoms can be several times too low. The layer serves as the surface. Its atoms stay near their places in the lowest arrangement found in which all touch the slab, and none of the slab's moves by over about 1.8 Å. Each energy is taken against that layer alone. Whatever the equation names is added to the whole layer. Whether such a layer would form, or last at a process's temperature, isn't tested here.", "the_layer_alone_in_rev-vdW-DF2": {"copies_by_their_bonds": {"Si to 1 Si and 1 Ta": 5, "Si to 3 Si and 1 Ta": 4, "Si to 2 Si and 2 Ta": 4, "Si to 1 Si": 2, "Si to 4 Si and 2 Ta": 1, "Si to 1 Si and 2 Ta": 1, "no bond to the slab": 1}, "contacts_of_bonding_length_between_copies": {"Si–Si": 20}, "it_rebuilds_the_face": "It moves atoms of the slab by up to about 1.6 Å."}, "known_errors": ["Against 9 binding energies of H, O and small molecules on Ru, Rh and Ir, derived from measurements, the mean absolute error was 0.33 eV (29% of the mean size) in rev-vdW-DF2, 0.49 (43%) in r²SCAN+rVV10, 0.33 (29%) in optB88-vdW and 0.29 (25%) in RPBE. In rev-vdW-DF2, all of them were too strong. RPBE's error is mostly that of NH₃ and two alkanes, which it binds too weakly or not at all. In rev-vdW-DF2, 7 differences between them of over 0.2 eV (0.61 on average) were 25% off, and 100% had the right sign. So rev-vdW-DF2 missed our pass mark (0.2 eV and 25%, with differences under 50% off and 85% right in sign). Trends between faces are barely tested. No measured case had a halogen, a precursor or a large ligand, or was on Mo or a compound.", "That check is of clean faces. Among spectators only two values were checked, water's binding among O on Ru and CO's barrier to burning among O on Rh (with 0.44 of a layer, against the measured 0.5), and the mean absolute error was 0.18 eV (20% of the mean size) in rev-vdW-DF2, 0.33 (37%) in r²SCAN+rVV10, 0.18 (21%) in optB88-vdW and 0.27 (30%) in RPBE. These are too few for a pass.", "A lower arrangement may exist. A fragment that is no step's reactant has seldom had such a start.", "Of 161 random states and tops on covered faces, a search twice as long from another seed found one lower by over 0.1 eV for 29 (18%), by 1.12 eV at most, and only a higher one for 25. It found one for 1 of the 2 that had none.", "In 14 random cases with no spin in the narrower cells, VASP's r²SCAN+rVV10 gave the saddles' heights over their two ends within 0.008 eV of this program's on average (1.0% of their mean size), and 0.04 eV at worst."], "search": "The learned potential PET-MAD relaxed 112 starts, and then 64 changes to the lowest. Another learned potential relaxed the lowest again, with more starts. DFT relaxed 4 of the proposed structures.", "reaction": "CH3NCH2(g) → CH3NCH2*", "its_energy_eV": {"covered": {"rev-vdW-DF2": -2.02, "r²SCAN+rVV10": -2.4, "optB88-vdW": -2.02, "RPBE": -1.29, "range": "1.11 eV, 57% of their mean size (0.38 eV without RPBE)", "signs": "agree"}, "clean": {"rev-vdW-DF2": -1.94, "r²SCAN+rVV10": -2.09, "optB88-vdW": -1.94, "RPBE": -0.95}}, "rise_from_the_clean_face_eV": {"rev-vdW-DF2": -0.08, "r²SCAN+rVV10": -0.31, "optB88-vdW": -0.08, "RPBE": -0.34, "range": "0.26 eV, 128% of their mean size (0.23 eV without RPBE)", "signs": "agree"}, "in_rev-vdW-DF2": {"bonded": "C to 1 Si; N to 1 Si", "bonded_on_the_clean_face": "C to 1 Si; N to 1 Si and 1 Ta", "bonds_to_the_slab_Å": {"C1–Si(l)": [1.92], "N4–Si(l)": [1.72]}, "own_bonds_Å": {"C1–H2": 1.11, "C1–H3": 1.11, "C1–N4": 1.46, "N4–C5": 1.46, "C5–H6": 1.1, "C5–H7": 1.11, "C5–H8": 1.1}, "bader_charge_e": -1.3, "bader_charges_e": {"C1": -0.31, "H2": 0.03, "H3": 0.02, "N4": -1.43, "C5": 0.35, "H6": 0.01, "H7": 0.01, "H8": 0.02}, "work_function_eV": {"the_layer_alone": 4.92, "with_it": 4.49}, "structure_Å": "C1 0.00 0.00 2.11; H2 -0.46 0.33 3.06; H3 0.00 -1.11 2.11; N4 1.34 0.57 1.97; C5 2.19 0.49 3.15; H6 1.73 1.00 4.00; H7 2.38 -0.56 3.43; H8 3.16 0.97 2.94; Si(l) -1.06 0.63 0.64; Si(l) 1.89 0.96 0.38"}, "run_times": ["a search for a fragment's layers with the learned potential PET-MAD (120 atoms): 3,167 s on 16 vCPUs (AMD EPYC).", "anneals by molecular dynamics, and relaxations with a learned potential, and not DFT (105 atoms): 94 s on one shared H100.", "relaxations with a learned potential, and not DFT, 2 runs (105 to 113 atoms): 2 to 29 s each on one shared H100.", "rev-vdW-DF2 relaxation of a slab in our DFT code, 9 runs (105 to 113 atoms): 73 to 431 s each on 16 vCPUs (AMD EPYC, Intel Xeon).", "rev-vdW-DF2 single point on a slab in our DFT code, with a search for lower electronic states, 5 runs (105 to 113 atoms): 61 to 1,176 s each on 16 vCPUs (AMD EPYC, Intel Xeon).", "a search for a fragment's poses with the learned potential PET-MAD (113 atoms): 764 s on 16 vCPUs (Intel Xeon).", "r²SCAN+rVV10 single point on a slab in our DFT code, with a search for lower electronic states, 2 runs (105 to 113 atoms): 172 to 228 s each on 16 vCPUs (AMD EPYC).", "optB88-vdW single point on a slab in our DFT code, with a search for lower electronic states, 2 runs (105 to 113 atoms): 97 to 103 s each on 16 vCPUs (AMD EPYC, Intel Xeon).", "RPBE single point on a slab in our DFT code, with a search for lower electronic states, 2 runs (105 to 113 atoms): 51 to 63 s each on 16 vCPUs (AMD EPYC).", "rev-vdW-DF2 force constants of an adsorbate by finite differences in our DFT code, 2 runs (113 atoms): 579 to 751 s each on 16 vCPUs (AMD EPYC, Intel Xeon)."]}